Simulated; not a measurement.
{"formula": "In2SiTe6", "space_group": "C2/c", "property": "Seebeck coefficient against doping and temperature", "of": {"carriers": "holes"}, "method": {"name": "Boltzmann equation at a constant relaxation time, on HSE06's bands with spin–orbit coupling, as our own script fitted them to its levels and r²SCAN's", "program": "The DFT code and BoltzTraP2 26.3.1", "known_error": "In our tests on 16 doped crystals with gaps under 1 eV in r²SCAN, it missed 66 measured coefficients by 20 μV/K in the median, and nine in ten by under 70. Our checks add no k-points between the lines that a note describes, so a value can occasionally be off by several times what they show, above all where many bands cross near an edge, as in a supercell."}, "notes": ["Each mass is that of one parabolic band with as many holes and the same conductivity or Seebeck coefficient. Those are of the holes alone, and count the undoped crystal's own among them.", "The values without an axis are for grains of all orientations side by side. In so low a symmetry the axes are the conductivity's principal ones, which are found anew at each doping and temperature.", "While one sign of carrier conducts, the coefficient depends on how the relaxation time changes with energy, and not on its length. The second set of values has scattering in proportion to the density of states, which in doped crystals missed measurements by more, nearly always falling short, and sometimes had the wrong sign.", "The highest power factor is sought among the dopings of 10¹⁷ to 10²¹ per cm³ that give the coefficient the carriers' own sign, and leave the Fermi level within 0.5 eV of the gap.", "Doping only moves the Fermi level in the static crystal's bands, which is crude at 10²¹ per cm³. Phonon drag and polarons are left out, and whether the crystal can be so doped or so heated isn't calculated.", "The remaining notes are on the crystal's structure and ground state.", "Without spin–orbit coupling, a narrow gap in r²SCAN+rVV10 of a compound of Sb, Te, Hg or Tl can be too wide as well as too narrow."], "caution": "Some of these results are doubtful; see the notes after them.", "values": {"net_doping_per_cm3": [1e+18, 1e+19, 1e+20, 1e+21], "seebeck_coefficient_microvolt_per_K": {"300 K": [630, 432, 241, 67], "600 K": [698, 500, 302, 106], "900 K": [607, 530, 333, 134]}, "seebeck_coefficient_with_scattering_by_density_of_states_microvolt_per_K": {"300 K": [564, 367, 184, 60], "600 K": [664, 466, 272, 93], "900 K": [457, 505, 311, 119]}, "seebeck_coefficient_by_axis_microvolt_per_K": {"best conducting": {"300 K": [615, 418, 226, 54], "600 K": [686, 488, 291, 101], "900 K": [628, 526, 329, 138]}, "second": {"300 K": [650, 452, 260, 83], "600 K": [714, 515, 317, 114], "900 K": [690, 537, 339, 134]}, "third": {"300 K": [641, 444, 253, 66], "600 K": [700, 502, 303, 99], "900 K": [411, 524, 329, 126]}}, "conductivity_over_relaxation_time_1e18_per_ohm_m_s": {"300 K": [0.018, 0.18, 1.8, 14], "600 K": [0.015, 0.15, 1.5, 12], "900 K": [0.014, 0.12, 1.2, 10]}, "conductivity_over_relaxation_time_by_axis_1e18_per_ohm_m_s": {"best conducting": {"300 K": [0.03, 0.3, 2.8, 19], "600 K": [0.022, 0.22, 2.1, 16], "900 K": [0.019, 0.17, 1.7, 14]}, "second": {"300 K": [0.016, 0.16, 1.6, 16], "600 K": [0.015, 0.15, 1.5, 14], "900 K": [0.014, 0.13, 1.3, 12]}, "third": {"300 K": [0.0089, 0.089, 0.88, 7.9], "600 K": [0.0076, 0.076, 0.75, 6.4], "900 K": [0.0081, 0.064, 0.63, 5.3]}}, "undoped_seebeck_coefficient_microvolt_per_K": {"600 K": -538, "900 K": -362}, "undoped_seebeck_coefficient_with_scattering_by_density_of_states_microvolt_per_K": {"600 K": -843, "900 K": -550}, "undoped_seebeck_coefficient_by_axis_microvolt_per_K": {"best conducting": {"600 K": -893, "900 K": -617}, "second": {"600 K": -10, "900 K": 66}, "third": {"600 K": 210, "900 K": 136}}, "undoped_conductivity_over_relaxation_time_1e18_per_ohm_m_s": {"600 K": 9.9e-05, "900 K": 0.0079}, "undoped_conductivity_over_relaxation_time_by_axis_1e18_per_ohm_m_s": {"best conducting": {"600 K": 0.00019, "900 K": 0.015}, "second": {"600 K": 5.6e-05, "900 K": 0.0044}, "third": {"600 K": 5.1e-05, "900 K": 0.004}}, "undoped_carriers_of_each_sign_per_cm3": {"600 K": 1800000000000000.0, "900 K": 1.7e+17}, "fermi_level_below_the_valence_band_top_eV": {"300 K": [-0.12, -0.06, 0.0, 0.11], "600 K": [-0.31, -0.19, -0.06, 0.09], "900 K": [-0.51, -0.33, -0.15, 0.07]}, "conductivity_mass_in_electron_masses": {"300 K": [1.5, 1.5, 1.6, 1.9], "600 K": [1.9, 1.9, 1.9, 2.3], "900 K": [2.3, 2.3, 2.3, 2.7]}, "seebeck_mass_in_electron_masses": {"300 K": [2.9, 2.9, 2.9, 2.3], "600 K": [2.4, 2.4, 2.4, 1.9], "900 K": [2.1, 2.1, 2.0, 1.7]}, "highest_power_factor_over_relaxation_time_1e10_W_per_m_K2_s": {"300 K": 12, "600 K": 19, "900 K": 21}, "doping_at_that_power_factor_per_cm3": {"300 K": 3e+20, "600 K": 4e+20, "900 K": 5e+20}, "seebeck_coefficient_at_that_power_factor_microvolt_per_K": {"300 K": 161, "600 K": 184, "900 K": 190}, "gap_of_these_bands_eV": 1.22}, "structure": {"cell": {"a": 14.443, "b": 13.698, "c": 7.858, "beta": 119.9}, "sites": [["In", "8f", 0.2024, 0.1084, 0.4513], ["Si", "4e", 0, 0.356, 0.25], ["Te", "8f", 0.0827, 0.0578, 0.6365], ["Te", "8f", 0.1176, 0.4469, 0.5633], ["Te", "8f", 0.1325, 0.2655, 0.1828]], "relaxed_in": "r²SCAN+rVV10", "starting_structure": "a calculated one from the Alexandria database"}, "ground_state": {"method": "r²SCAN+rVV10", "program": "dft", "energy_above_hull_meV_per_atom": 121, "magnetic_order": "none"}, "notes_on_the_results": {"notes": ["The bands are r²SCAN's, corrected by a fit to HSE06's own levels at 36 k-points. Near the edges the fit misses a point that is left out of it by about 5 meV, on average.", "The bands have a gap of 1.22 eV.", "Within 0.3 eV of their top, the valence bands have maxima at a point near k = (0.75, 0, 0.13) (2 valleys), at the zone-boundary point k = (0.5, 0.5, 0) (2 valleys, 0.04 eV lower), at Γ (one valley, 0.08 eV lower) and at the zone-boundary point k = (0, 1, 0) (one valley, 0.12 eV lower). Here k is in the reciprocal axes of the conventional cell. Valleys with a barrier of under 15 meV between them count as one. Where two bands cross, the interpolation can make the crossing look like a valley.", "The sums count the calculated bands' states within 1.2 eV of the band edges, with BoltzTraP2's limit on the Fermi function's argument (fd._FD_XMAX) set to 60. For the second set, our script finds the mean squared velocity at each energy in bins of 0.005 meV, on up to eight randomly shifted k-meshes.", "BoltzTraP2 interpolated the bands from 4,852 k-points that symmetry leaves distinct, and misses further points near the edges by about 1 meV. The crystal's lattice planes lie up to 9.2 Å apart, so each k-point near a band edge was put on a line of 16 across the zone, at right angles to those planes. As a check, the sums were repeated with lines of half as many, with other random shifts. That changes the given tables of Seebeck coefficients and conductivities by 1% or less, with a coefficient's size taken as at least 86 μV/K and at most 500.", "The undoped crystal's own electrons and holes change the coefficient by 10 μV/K or more up to 10¹⁸ per cm³ at 900 K, and the second set's often at heavier doping and lower temperature too. Those values hang on the gap, and on giving electrons and holes the same relaxation time.", "The undoped values hang on the gap, and the coefficient above all on the assumption that electrons and holes have the same relaxation time. At 600 K they hold only for a perfect crystal, since a real one's defects can outnumber so few carriers. At 300 K so few carriers cross the gap that they aren't given."]}, "run_times": {"this_property": ["r²SCAN single point (18 atoms, 18 k-points): 19 s on 4 vCPUs (AMD EPYC).", "r²SCAN single point (18 atoms, 75 k-points): 18 s on 16 vCPUs (AMD EPYC).", "r²SCAN single point with band energies, 3 runs (18 atoms, 36 k-points): from 20 s (bands at 30 k-points) to 35 s (bands at 84 k-points) on 16 vCPUs (AMD EPYC), summing to 80 s.", "r²SCAN+SOC single point with band energies, 12 runs (18 atoms, 32 k-points): from 31 s (bands at 10 k-points) to 99 s (bands at 57 k-points) on 16 vCPUs, summing to 15 min.", "Gaussian-process model of a hybrid's correction to the bands, 3 runs: 4 s each on 4 vCPUs (Intel Xeon), summing to 12 s.", "HSE06+SOC single point with band energies, 5 runs (18 atoms, 12 k-points, bands at 6 k-points, light settings): 1.7 to 2.5 min each on 32 vCPUs (AMD EPYC), summing to 10 min.", "r²SCAN+SOC single point with band energies, 71 runs (18 atoms, 32 k-points): from 89 s (bands at 62 k-points) to 14 min (bands at 63 k-points) on 16 vCPUs (Intel Xeon), summing to 3.7 h.", "BoltzTraP2, band interpolation and Boltzmann transport (18 atoms, 14 bands, 4,852 irreducible k-points): 3.6 min on 16 vCPUs (AMD EPYC).", "BoltzTraP2, band interpolation and Boltzmann transport (18 atoms, 14 bands, 2,252 irreducible k-points): 41 s on 4 vCPUs (AMD EPYC).", "BoltzTraP2, band interpolation and search for valleys (18 atoms, 14 bands, 428 irreducible k-points): 5 s on 4 vCPUs (Intel Xeon).", "Together these used 71 vCPU-hours."]}}